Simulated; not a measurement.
{"series": "on bare Pt(111): WF₆ loses one F after another, the first as it arrives from the gas", "what_changes": "the number of ligands already lost", "about": "These values are gathered from the members' own records, and the series may have further members that aren't given here. A pair of members is compared in the methods that have both. The methods disagree on it if two put it in opposite orders, each by more than any stated margin, and it's otherwise too close to tell if one is within that margin. Signs are counted likewise. A percentage is null where the mean size is within the margin. Agreement between methods doesn't show that they're right.", "quantities": [{"quantity": "the barrier from the lowest earlier minimum on the surface to the saddle, in eV", "methods_and_checks": [{"for": ["0"], "about": "Plane-wave PAW DFT on slabs in the DFT code, with no zero-point terms. A learned potential proposed the structures, r²SCAN+rVV10 converged them, and any other method is a single point on those. This sort of step missed our check against measurements. Against 10 barriers from the gas to the dissociation of H₂, CH₄ and NH₃ on elemental metals, derived from experiments, r²SCAN+rVV10 was off by 0.34 eV on average (55% of their mean size), and too low in 9. Of 24 differences over 0.3 eV between those cases, r²SCAN+rVV10 had the right sign in 24, and was off by 0.26 eV (35%) on average. Most of the references are for a rigid face, where ours relaxes. That of H₂ on Ru is on the way in from the gas, where ours is a later saddle. No precursor was checked. RPBE has no dispersion term, so can put a state that dispersion binds, as it does a large adsorbed molecule, far too high. The methods' agreement is therefore also counted without it."}, {"for": ["1"], "about": "Plane-wave PAW DFT on slabs in the DFT code, with no zero-point terms. A learned potential proposed the structures, r²SCAN+rVV10 converged them, and any other method is a single point on those. This sort of step hasn't been checked against measurements. Where 17 of our saddles' energies from the gas were set against experiments, mostly for small molecules on silicon and metals, r²SCAN+rVV10 was off by 0.38 eV on average (70% of their mean size), and too low in 16. On the same structures the error was 0.30 eV (55%) in rev-vdW-DF2, 0.28 eV (51%) in RPBE. RPBE has no dispersion term, so can put a state that dispersion binds, as it does a large adsorbed molecule, far too high. The methods' agreement is therefore also counted without it."}], "members": [{"member": "0", "note": "Its own record lists a doubt.", "r²SCAN+rVV10": 0.95, "rev-vdW-DF2": 1.22, "RPBE": 1.81}, {"member": "1", "note": "Its own record lists a doubt.", "r²SCAN+rVV10": 0.81, "rev-vdW-DF2": 0.9, "RPBE": 1.13}], "agreement": {"margin": 0.03, "all methods but RPBE": {"on_each_member's_sign": {"agree": 2, "disagree": 0}, "on_each_pair's_order": {"agree": 1, "disagree": 0}}, "all methods": {"on_each_member's_sign": {"agree": 2, "disagree": 0}, "on_each_pair's_order": {"agree": 1, "disagree": 0}}, "rev-vdW-DF2 against r²SCAN+rVV10": {"on_each_member's_sign": {"agree": 2, "disagree": 0}, "on_each_pair's_order": {"agree": 1, "disagree": 0}, "mean_difference": 0.18, "mean_absolute_difference_as_percent_of_the_mean_size": 20.5, "mean_absolute_difference_in_changes_between_members_as_percent_of_their_mean_size": 128.6}, "RPBE against r²SCAN+rVV10": {"on_each_member's_sign": {"agree": 2, "disagree": 0}, "on_each_pair's_order": {"agree": 1, "disagree": 0}, "mean_difference": 0.59, "mean_absolute_difference_as_percent_of_the_mean_size": 67.0, "mean_absolute_difference_in_changes_between_members_as_percent_of_their_mean_size": 385.7}}}, {"quantity": "the largest rise on the whole way from the reactants to the products, any desorption included, in eV", "methods_and_checks": [{"for": ["0"], "about": "Plane-wave PAW DFT on slabs in the DFT code, with no zero-point terms. A learned potential proposed the structures, r²SCAN+rVV10 converged them, and any other method is a single point on those. This sort of step missed our check against measurements. Against 10 barriers from the gas to the dissociation of H₂, CH₄ and NH₃ on elemental metals, derived from experiments, r²SCAN+rVV10 was off by 0.34 eV on average (55% of their mean size), and too low in 9. Of 24 differences over 0.3 eV between those cases, r²SCAN+rVV10 had the right sign in 24, and was off by 0.26 eV (35%) on average. Most of the references are for a rigid face, where ours relaxes. That of H₂ on Ru is on the way in from the gas, where ours is a later saddle. No precursor was checked. RPBE has no dispersion term, so can put a state that dispersion binds, as it does a large adsorbed molecule, far too high. The methods' agreement is therefore also counted without it."}, {"for": ["1"], "about": "Plane-wave PAW DFT on slabs in the DFT code, with no zero-point terms. A learned potential proposed the structures, r²SCAN+rVV10 converged them, and any other method is a single point on those. This sort of step hasn't been checked against measurements. Where 17 of our saddles' energies from the gas were set against experiments, mostly for small molecules on silicon and metals, r²SCAN+rVV10 was off by 0.38 eV on average (70% of their mean size), and too low in 16. On the same structures the error was 0.30 eV (55%) in rev-vdW-DF2, 0.28 eV (51%) in RPBE. RPBE has no dispersion term, so can put a state that dispersion binds, as it does a large adsorbed molecule, far too high. The methods' agreement is therefore also counted without it."}], "members": [{"member": "0", "note": "Its own record lists a doubt.", "r²SCAN+rVV10": 0.95, "rev-vdW-DF2": 1.22, "RPBE": 2.11}, {"member": "1", "note": "Its own record lists a doubt.", "r²SCAN+rVV10": 0.81, "rev-vdW-DF2": 0.9, "RPBE": 1.13}], "agreement": {"margin": 0.03, "all methods but RPBE": {"on_each_member's_sign": {"agree": 2, "disagree": 0}, "on_each_pair's_order": {"agree": 1, "disagree": 0}}, "all methods": {"on_each_member's_sign": {"agree": 2, "disagree": 0}, "on_each_pair's_order": {"agree": 1, "disagree": 0}}, "rev-vdW-DF2 against r²SCAN+rVV10": {"on_each_member's_sign": {"agree": 2, "disagree": 0}, "on_each_pair's_order": {"agree": 1, "disagree": 0}, "mean_difference": 0.18, "mean_absolute_difference_as_percent_of_the_mean_size": 20.5, "mean_absolute_difference_in_changes_between_members_as_percent_of_their_mean_size": 128.6}, "RPBE against r²SCAN+rVV10": {"on_each_member's_sign": {"agree": 2, "disagree": 0}, "on_each_pair's_order": {"agree": 1, "disagree": 0}, "mean_difference": 0.74, "mean_absolute_difference_as_percent_of_the_mean_size": 84.1, "mean_absolute_difference_in_changes_between_members_as_percent_of_their_mean_size": 600.0}}}, {"quantity": "the reaction energy, in eV", "methods_and_checks": [{"for": ["0"], "about": "Plane-wave PAW DFT on slabs in the DFT code, with no zero-point terms. A learned potential proposed the structures, r²SCAN+rVV10 converged them, and any other method is a single point on those. This sort of step missed our check against measurements. Against 10 barriers from the gas to the dissociation of H₂, CH₄ and NH₃ on elemental metals, derived from experiments, r²SCAN+rVV10 was off by 0.34 eV on average (55% of their mean size), and too low in 9. Of 24 differences over 0.3 eV between those cases, r²SCAN+rVV10 had the right sign in 24, and was off by 0.26 eV (35%) on average. Most of the references are for a rigid face, where ours relaxes. That of H₂ on Ru is on the way in from the gas, where ours is a later saddle. No precursor was checked. RPBE has no dispersion term, so can put a state that dispersion binds, as it does a large adsorbed molecule, far too high. The methods' agreement is therefore also counted without it."}, {"for": ["1"], "about": "Plane-wave PAW DFT on slabs in the DFT code, with no zero-point terms. A learned potential proposed the structures, r²SCAN+rVV10 converged them, and any other method is a single point on those. This sort of step hasn't been checked against measurements. Where 17 of our saddles' energies from the gas were set against experiments, mostly for small molecules on silicon and metals, r²SCAN+rVV10 was off by 0.38 eV on average (70% of their mean size), and too low in 16. On the same structures the error was 0.30 eV (55%) in rev-vdW-DF2, 0.28 eV (51%) in RPBE. RPBE has no dispersion term, so can put a state that dispersion binds, as it does a large adsorbed molecule, far too high. The methods' agreement is therefore also counted without it."}], "members": [{"member": "0", "note": "Its own record lists a doubt.", "r²SCAN+rVV10": 0.38, "rev-vdW-DF2": 0.77, "RPBE": 1.73}, {"member": "1", "note": "Its own record lists a doubt.", "r²SCAN+rVV10": 0.73, "rev-vdW-DF2": 0.81, "RPBE": 0.99}], "agreement": {"margin": 0.03, "all methods but RPBE": {"on_each_member's_sign": {"agree": 2, "disagree": 0}, "on_each_pair's_order": {"agree": 1, "disagree": 0}}, "all methods": {"on_each_member's_sign": {"agree": 2, "disagree": 0}, "on_each_pair's_order": {"agree": 0, "disagree": 1}}, "rev-vdW-DF2 against r²SCAN+rVV10": {"on_each_member's_sign": {"agree": 2, "disagree": 0}, "on_each_pair's_order": {"agree": 1, "disagree": 0}, "mean_difference": 0.235, "mean_absolute_difference_as_percent_of_the_mean_size": 42.3, "mean_absolute_difference_in_changes_between_members_as_percent_of_their_mean_size": 88.6}, "RPBE against r²SCAN+rVV10": {"on_each_member's_sign": {"agree": 2, "disagree": 0}, "on_each_pair's_order": {"agree": 0, "disagree": 1}, "mean_difference": 0.805, "mean_absolute_difference_as_percent_of_the_mean_size": 145.0, "mean_absolute_difference_in_changes_between_members_as_percent_of_their_mean_size": 311.4}}}]}